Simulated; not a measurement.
{"material": "Al0.75Sc0.25N with Mg on 4.17% of the cation sites and O on 4.17% of the anion sites, stress-free", "series": ["Wurtzites with 2 Mg on cation sites and 2 O on anion sites, in a cell of 48 formula units, stress-free: the host changes", "Al0.75Sc0.25N with n Mg on cation sites and n O on anion sites, in a cell of 48 formula units, stress-free: the number n changes", "Al0.75Sc0.25N with 2 X on cation sites and 2 O on anion sites, in a cell of 48 formula units, stress-free: the element X changes"], "method": "Plane-wave PAW DFT in our DFT code, with static nuclei, in a neutral periodic cell of 48 formula units, Al34Sc12Mg2N46O2. Structures were searched with the learned potential PET-MAD, which also proposed the steps, and relaxed on r²SCAN+rVV10's forces at the k-point (¼, ¼, ¼). Values in r²SCAN, PBEsol and LDA are each relaxed again in that functional, on its own lattice, and HSE06's are single points on the r²SCAN+rVV10 structures. Energies, gaps and charges are taken on four k-points that include Γ, after a search for lower electronic states, which also tries spin in the main method, and in the others if the gap is narrow. A gap is between the last filled and the first empty level there, a defect's included. The smooth cutoff is centred at 570 eV, or 510 eV in HSE06. The cell's size and c/a are free, and it keeps its hexagonal or cubic shape. The cations are in one fixed quasi-random arrangement. Coordinations are Hoppe's effective ones, with their weighted bond lengths. PET-MAD tried each compensating vacancy or guest anion on each site in turn, separately in each stress-free phase. The layered structure is the wurtzite's own cell, relaxed with each column's mean buckling held at zero, so it needn't be a minimum. Rock salt and zinc blende have a quasi-random arrangement of their own. Two cells' levels are lined up by the mean electrostatic potential at their N atoms. There is no vibrational, surface or interface energy.", "known_errors": ["The checks against measurements give mean differences, for r²SCAN+rVV10 unless another method is named. Our marks were set beforehand. A value's is in brackets, and changes between compositions or stresses have to be within 50% of their size, with 80% going the right way.", "The lattice constant a, against AlScN and GaScN films: 0.8% off on 13 values (mark 1%); the changes are 31% off; 9 of 9 go the right way. This met our marks.", "The ratio c/a, against AlScN, AlBN, GaScN and ZnMgO films: 0.9% off on 20 values (mark 1.5%); the changes are 33% off; 12 of 12 go the right way. This met our marks.", "The HSE06 gap, against AlScN, AlBN, AlYN and ZnMgO films: 12% off on 13 values (mark 10%); the changes are 39% off; 7 of 8 go the right way. This missed our marks.", "The dopant's share past which rock salt is lower than wurtzite, against where it first appears in films: 33% off on 4 values (mark 25%). This missed our marks. It's 49% against 35 to 40% in AlScN, 37% against 58% in ZnMgO, and 19% against 30% in AlCrN.", "Other dopants weren't checked, nor the effects of vacancies or strain.", "VASP's r²SCAN+rVV10 differs by 1% on 7 energies (of 339 meV per formula unit on average).", "In undoped crystals, on 33 energies (of 350 meV per formula unit on average), the differences from the RPA are 3% for r²SCAN+rVV10, 5% for r²SCAN, 9% for PBEsol, 6% for LDA and 4% for HSE06.", "A doped cell's stress-free phases are searched twice, the second time harder. So a lower form may remain.", "Another quasi-random arrangement of the dopants changed 36 energies between phases by 5% on average, and 27 meV per formula unit at most."], "energy_over_the_wurtzite_phase_meV_per_formula_unit": {"layered hexagonal (held flat)": {"r²SCAN+rVV10": 108.7, "r²SCAN": 119.1, "PBEsol": 72.9, "LDA": 64.1, "HSE06": 107.7, "methods_agree_on_the_sign": "yes"}, "rock salt": {"r²SCAN+rVV10": 144.7, "r²SCAN": 188.9, "PBEsol": 66.6, "LDA": 44.1, "HSE06": 151.1, "methods_agree_on_the_sign": "yes"}, "zinc blende": {"r²SCAN+rVV10": 105.1, "r²SCAN": 104.1, "PBEsol": 97.6, "LDA": 101.1, "HSE06": 108.5, "methods_agree_on_the_sign": "yes"}}, "lowest_of_these": {"r²SCAN+rVV10": "wurtzite", "r²SCAN": "wurtzite", "PBEsol": "wurtzite", "LDA": "wurtzite", "HSE06": "wurtzite"}, "changes": {"from": "AlN with Sc on 25% of the cation sites, stress-free", "the layered hexagonal (held flat) phase's energy over the wurtzite phase's, in meV per formula unit": {"r²SCAN+rVV10": -2.9, "r²SCAN": -3.2, "PBEsol": -1.9, "LDA": -2.3, "HSE06": -2.0, "methods_agree_on_the_sign": "too close to tell"}, "the rock salt phase's energy over the wurtzite phase's, in meV per formula unit": {"r²SCAN+rVV10": -13.0, "r²SCAN": -13.5, "PBEsol": -7.9, "LDA": -9.3, "HSE06": -9.2, "methods_agree_on_the_sign": "yes"}, "the zinc blende phase's energy over the wurtzite phase's, in meV per formula unit": {"r²SCAN+rVV10": 5.3, "r²SCAN": 5.2, "PBEsol": 4.2, "LDA": 4.6, "HSE06": 4.8, "methods_agree_on_the_sign": "yes"}, "the wurtzite phase's gap, in eV": {"r²SCAN+rVV10": -0.36, "r²SCAN": -0.38, "PBEsol": -0.32, "LDA": -0.33, "HSE06": -0.32, "methods_agree_on_the_sign": "yes"}, "the wurtzite phase's last filled and first empty levels, in eV": {"HSE06": [0.19, -0.13]}}, "phases": {"wurtzite": {"search": "PET-MAD relaxed 171 starts, of which 171 kept this phase, and r²SCAN+rVV10 refined 18.", "r²SCAN+rVV10": {"a_A": 3.227, "c_A": 5.004, "c_over_a": 1.551, "mean_u": 0.3916, "least_and_most_buckling_of_a_column_A": [0.34, 0.64], "volume_per_cation_site_A3": 22.56, "by_element": {"Al": {"coordination": 4.0, "bond_A": 1.899, "bader_charge_e": 2.5}, "Sc": {"coordination": 4.0, "bond_A": 2.072, "bader_charge_e": 1.89}, "Mg": {"coordination": 4.0, "bond_A": 2.048, "bader_charge_e": 1.7}, "N": {"coordination": 3.8, "bond_A": 1.931, "bader_charge_e": -2.34}, "O": {"coordination": 3.7, "bond_A": 1.959, "bader_charge_e": -1.64}}}, "r²SCAN": {"a_A": 3.23, "c_A": 5.018}, "PBEsol": {"a_A": 3.234, "c_A": 4.996}, "LDA": {"a_A": 3.21, "c_A": 4.945}, "gap_eV": {"r²SCAN+rVV10": 3.57, "r²SCAN": 3.59, "PBEsol": 3.11, "LDA": 3.07, "HSE06": 4.49}, "lowest_sites_found": [{"what": "O", "bonded_sites": ["Al", "Mg", "Sc", "Sc"], "nearest_dopant_A": 2.0}, {"what": "O", "bonded_sites": ["Al", "Al", "Mg", "Sc"], "nearest_dopant_A": 2.0}]}, "layered hexagonal (held flat)": {"r²SCAN+rVV10": {"a_A": 3.398, "c_A": 4.267, "c_over_a": 1.256, "mean_u": 0.5, "least_and_most_buckling_of_a_column_A": [0.0, 0.0], "volume_per_cation_site_A3": 21.33, "by_element": {"Al": {"coordination": 4.5, "bond_A": 1.965, "bader_charge_e": 2.51}, "Sc": {"coordination": 4.9, "bond_A": 2.101, "bader_charge_e": 1.88}, "Mg": {"coordination": 4.8, "bond_A": 2.071, "bader_charge_e": 1.71}, "N": {"coordination": 4.6, "bond_A": 1.996, "bader_charge_e": -2.35}, "O": {"coordination": 4.1, "bond_A": 2.018, "bader_charge_e": -1.66}}}, "r²SCAN": {"a_A": 3.402, "c_A": 4.275}, "PBEsol": {"a_A": 3.405, "c_A": 4.259}, "LDA": {"a_A": 3.379, "c_A": 4.217}, "gap_eV": {"r²SCAN+rVV10": 2.14, "r²SCAN": 2.15, "PBEsol": 1.75, "LDA": 1.69, "HSE06": 3.01}, "last_filled_and_first_empty_levels'_shifts_from_the_wurtzite_phase_eV": {"HSE06": [1.09, -0.4]}}, "rock salt": {"search": "PET-MAD relaxed 171 starts, of which 171 kept this phase, and r²SCAN+rVV10 refined 18.", "r²SCAN+rVV10": {"a_A": 4.179, "volume_per_cation_site_A3": 18.24, "by_element": {"Al": {"coordination": 5.8, "bond_A": 2.055, "bader_charge_e": 2.53}, "Sc": {"coordination": 5.9, "bond_A": 2.151, "bader_charge_e": 1.9}, "Mg": {"coordination": 5.9, "bond_A": 2.122, "bader_charge_e": 1.72}, "O": {"coordination": 5.7, "bond_A": 2.138, "bader_charge_e": -1.64}, "N": {"coordination": 5.8, "bond_A": 2.076, "bader_charge_e": -2.37}}}, "r²SCAN": {"a_A": 4.184}, "PBEsol": {"a_A": 4.181}, "LDA": {"a_A": 4.145}, "gap_eV": {"r²SCAN+rVV10": 2.26, "r²SCAN": 2.28, "PBEsol": 1.77, "LDA": 1.71, "HSE06": 3.09}, "last_filled_and_first_empty_levels'_shifts_from_the_wurtzite_phase_eV": {"HSE06": [0.82, -0.58]}, "lowest_sites_found": [{"what": "O", "bonded_sites": ["Al", "Al", "Al", "Mg", "Sc", "Sc"], "nearest_dopant_A": 2.1}, {"what": "O", "bonded_sites": ["Al", "Al", "Mg", "Sc", "Sc", "Sc"], "nearest_dopant_A": 2.1}]}, "zinc blende": {"search": "PET-MAD relaxed 171 starts, of which 171 kept this phase, and r²SCAN+rVV10 refined 17.", "r²SCAN+rVV10": {"a_A": 4.499, "volume_per_cation_site_A3": 22.77, "by_element": {"Al": {"coordination": 4.0, "bond_A": 1.906, "bader_charge_e": 2.48}, "Sc": {"coordination": 4.0, "bond_A": 2.061, "bader_charge_e": 1.87}, "Mg": {"coordination": 4.0, "bond_A": 2.038, "bader_charge_e": 1.69}, "N": {"coordination": 3.9, "bond_A": 1.935, "bader_charge_e": -2.33}, "O": {"coordination": 3.7, "bond_A": 1.984, "bader_charge_e": -1.59}}}, "r²SCAN": {"a_A": 4.505}, "PBEsol": {"a_A": 4.504}, "LDA": {"a_A": 4.467}, "gap_eV": {"r²SCAN+rVV10": 3.13, "r²SCAN": 3.15, "PBEsol": 2.67, "LDA": 2.67, "HSE06": 3.91}, "last_filled_and_first_empty_levels'_shifts_from_the_wurtzite_phase_eV": {"HSE06": [-0.22, -0.8]}, "lowest_sites_found": [{"what": "O", "bonded_sites": ["Al", "Mg", "Sc", "Sc"], "nearest_dopant_A": 1.9}, {"what": "O", "bonded_sites": ["Al", "Mg", "Sc", "Sc"], "nearest_dopant_A": 1.9}]}}, "r²SCAN+rVV10_structure_of_the_wurtzite_phase": {"cell_A": [[9.681, 0.0, 0.0], [0.0, 11.178, 0.0], [0.0, 0.0, 10.009]], "fractional_positions": {"Al": "0.9974 0.0054 0.0002; 0.1609 0.2516 0.0018; 0.9993 0.1631 0.2513; 0.1625 0.4098 0.2491; 0.9936 0.0010 0.5022; 0.1532 0.2530 0.5014; 0.9936 0.1668 0.7510; 0.1583 0.4159 0.7527; 0.9995 0.4972 0.9998; 0.1568 0.9249 0.2576; 0.9975 0.5005 0.5066; 0.1551 0.7526 0.5111; 0.9924 0.6639 0.7474; 0.1598 0.9215 0.7492; 0.3306 0.1735 0.2620; 0.5048 0.4099 0.2595; 0.5102 0.2476 0.4999; 0.3325 0.4939 0.0075; 0.5015 0.7474 0.9983; 0.5062 0.9210 0.2580; 0.5085 0.7510 0.5047; 0.5034 0.9125 0.7464; 0.8358 0.2482 0.0018; 0.6694 0.1614 0.2579; 0.6739 0.9974 0.5046; 0.8344 0.2473 0.5039; 0.6761 0.1612 0.7471; 0.6676 0.5016 0.0041; 0.8353 0.7499 0.9986; 0.8350 0.9202 0.2532; 0.6779 0.5033 0.4977; 0.8364 0.7510 0.5041; 0.6750 0.6755 0.7535; 0.8401 0.9155 0.7483", "Sc": "0.1532 0.7524 0.9855; 0.3318 0.0013 0.0050; 0.5044 0.2542 0.0011; 0.3325 0.9952 0.4849; 0.3278 0.1668 0.7355; 0.5074 0.4180 0.7386; 0.3292 0.6711 0.2415; 0.3269 0.4957 0.4857; 0.3324 0.6656 0.7455; 0.6729 0.9943 0.9930; 0.8391 0.4130 0.2400; 0.6687 0.6735 0.2443", "Mg": "0.9980 0.6699 0.2546; 0.8412 0.4126 0.7525", "N": "0.9992 0.0020 0.1919; 0.1644 0.2455 0.1943; 0.9974 0.1631 0.4410; 0.1461 0.4099 0.4365; 0.9991 0.0034 0.6912; 0.1456 0.2564 0.6896; 0.9985 0.1689 0.9433; 0.1665 0.4157 0.9449; 0.0176 0.5006 0.1851; 0.9986 0.6655 0.4585; 0.1458 0.9100 0.4430; 0.0092 0.5060 0.6937; 0.1510 0.7578 0.7056; 0.9828 0.6557 0.9371; 0.1549 0.9287 0.9375; 0.3313 0.0034 0.2254; 0.5021 0.2453 0.2122; 0.3304 0.1838 0.4554; 0.5197 0.4130 0.4533; 0.3330 0.9840 0.6947; 0.5166 0.2415 0.6897; 0.3233 0.1752 0.9438; 0.5016 0.4308 0.9444; 0.3357 0.4837 0.2063; 0.4958 0.7669 0.1861; 0.3307 0.6837 0.4564; 0.5191 0.9101 0.4454; 0.3221 0.4892 0.6908; 0.5153 0.7504 0.6930; 0.3374 0.6588 0.9629; 0.4976 0.9037 0.9339; 0.6672 0.0007 0.2023; 0.8331 0.2326 0.1919; 0.6710 0.1615 0.4472; 0.8347 0.4150 0.4550; 0.6707 0.9951 0.6980; 0.8331 0.2386 0.6896; 0.6793 0.1696 0.9354; 0.8310 0.4146 0.9640; 0.6538 0.4960 0.1918; 0.8374 0.7657 0.1841; 0.6711 0.6663 0.4524; 0.8346 0.9156 0.4454; 0.8341 0.7526 0.6941; 0.6685 0.6664 0.9456; 0.8509 0.9094 0.9360", "O": "0.1611 0.7721 0.1923; 0.6781 0.5194 0.6867"}}, "run_times": ["one phase's search with PET-MAD, and its r²SCAN+rVV10 relaxations in our DFT code, 6 runs (96 atoms): 446 to 1,621 s each on 8 vCPUs (AMD EPYC, Intel Xeon).", "one route's r²SCAN+rVV10 relaxations and elastic bands in our DFT code, with starts and steps from PET-MAD (96 atoms): 1,054 s on 8 vCPUs (Intel Xeon).", "r²SCAN+rVV10 single points in our DFT code, with a search for lower electronic states and Bader charges (96 atoms): 606 s on 8 vCPUs (AMD EPYC).", "the phases, bands and saddle relaxed again in r²SCAN, in our DFT code, with steps from PET-MAD (96 atoms): 573 s on 8 vCPUs (Intel Xeon).", "r²SCAN single points in our DFT code, with a search for lower electronic states (96 atoms): 473 s on 8 vCPUs (Intel Xeon).", "the phases, bands and saddle relaxed again in PBEsol, in our DFT code, with steps from PET-MAD (96 atoms): 580 s on 8 vCPUs (AMD EPYC).", "PBEsol single points in our DFT code, with a search for lower electronic states (96 atoms): 138 s on 8 vCPUs (Intel Xeon).", "the phases, bands and saddle relaxed again in LDA, in our DFT code, with steps from PET-MAD (96 atoms): 562 s on 8 vCPUs (Intel Xeon).", "LDA single points in our DFT code, with a search for lower electronic states (96 atoms): 95 s on 8 vCPUs (Intel Xeon).", "HSE06 single points in our DFT code, with a search for lower electronic states (96 atoms): 858 s on 16 vCPUs (AMD EPYC)."]}